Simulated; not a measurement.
{"formula": "Zr5AlSb2", "space_group": "I4/mcm", "property": "electric field gradients and quadrupole couplings", "method": {"name": "r²SCAN", "program": "dft", "known_error": "In our tests on 74 crystals, 83 quadrupole couplings of various elements lay typically 10% from the measured ones, and within 25% four times in five, though small ones can be far off."}, "notes": ["The gradients are for atoms at rest. Vzz is the tensor's principal value of largest size. A coupling is the size of eQVzz/h, for the isotope's tabulated quadrupole moment Q (Stone, IAEA, INDC(NDS)-0833, 2021). A site's number counts its element's sites in the structure's order.", "Spin–orbit coupling is left out, which can move the gradients at and beside Sb. In our tests it moved some heavy elements' by next to nothing, and Bi's in Bi₂Se₃ by over half."], "caution": "Some of these results are doubtful; see the notes after them.", "values": {"sites": {"Zr1": {"Vzz_1e21_V_per_m2": 6.07, "asymmetry": 0.0, "isotope": "91Zr", "quadrupole_coupling_size_MHz": 25.8, "highest_NQR_line_MHz": 7.75}, "Zr2": {"Vzz_1e21_V_per_m2": 3.61, "asymmetry": 0.85, "isotope": "91Zr", "quadrupole_coupling_size_MHz": 15.4, "highest_NQR_line_MHz": 4.17}, "Al": {"Vzz_1e21_V_per_m2": 1.34, "asymmetry": 0.0, "isotope": "27Al", "quadrupole_coupling_size_MHz": 4.75, "highest_NQR_line_MHz": 1.43}, "Sb": {"Vzz_1e21_V_per_m2": 12.0, "asymmetry": 0.93, "Vzz_axis": "along c", "isotope": "121Sb", "quadrupole_coupling_size_MHz": 157, "highest_NQR_line_MHz": 42.0}}}, "structure": {"cell": {"a": 11.155, "c": 5.549}, "sites": [["Zr", "4b", 0, 0.5, 0.25], ["Zr", "16k", 0.0767, 0.2144, 0], ["Al", "4a", 0, 0, 0.25], ["Sb", "8h", 0.1631, 0.6631, 0]], "relaxed_in": "r²SCAN", "starting_structure": "a guess, made by putting other elements into a known structure and scaling its cell"}, "ground_state": {"method": "r²SCAN", "program": "dft", "energy_above_hull_meV_per_atom": 0, "magnetic_order": "none"}, "notes_on_the_results": {"notes": ["By Löwdin's projections, Sb's p orbital along the axis of Vzz holds 1.21 electrons, and the two across it 1.26 each on average. These counts move charge from anions to cations, so they compare only between sites with like neighbours, and to about 0.03 electron. In our tests an imbalance of under 0.2 electron followed the gradient poorly.", "At Zr1, Zr2 and Al, a coarser mesh of k-points may change the gradient by up to a quarter, or by 0.04 × 10²¹ V/m² where it is small.", "Where the asymmetry is near 1, Vzz's sign and axis say little."]}, "run_times": {"this_property": ["r²SCAN single point with electric field gradients, 2 runs (16 atoms): 7 s (320 k-points) and 17 s (648 k-points) on 16 vCPUs (AMD EPYC).", "r²SCAN single point (16 atoms, 320 k-points): 18 s on 16 vCPUs (AMD EPYC).", "Together these used 11 vCPU-minutes."]}}